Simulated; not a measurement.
{"formula": "Ca2AuTe", "space_group": "Cmcm", "property": "Bader charges", "method": {"name": "r²SCAN+rVV10, with Bader's analysis of the density", "program": "our DFT code", "known_error": "In our tests on over 100 crystals, our DFT code's and VASP's mean charges of an element differed by 0.01 e in the median, and by about 0.3 e at most, in perchlorates, where our DFT code's match a calculation with all the electrons."}, "notes": ["A Bader charge is not an oxidation state: in a salt it's usually smaller, and in an alloy it also counts how the atoms share the space.", "Our own script averages the atoms' charges, and gives any maximum of the density on a bond between two like atoms of a non-metal or metalloid to those atoms.", "Electrons between the atoms, as in an electride, count as an atom's unless the density has a maximum there.", "The values leave out spin–orbit coupling."], "structure": {"cell": {"a": 4.285, "b": 23.753, "c": 4.505}, "sites": [["Ca", "4c", 0, 0.0607, 0.25], ["Ca", "4c", 0, 0.3253, 0.25], ["Au", "4c", 0, 0.4633, 0.25], ["Te", "4c", 0, 0.1893, 0.25]], "relaxed_in": "r²SCAN+rVV10", "starting_structure": "a calculated one from the Alexandria database"}, "values": {"mean_charges_e": {"Ca": 1.44, "Au": -1.39, "Te": -1.49}, "mean_basin_volumes_Å3": {"Ca": 14.8, "Au": 37.6, "Te": 47.4}}, "ground_state": {"method": "r²SCAN+rVV10", "program": "our DFT code", "energy_above_hull_meV_per_atom": 92, "magnetic_order": "none"}, "run_times": {"this_property": ["Our DFT code, r²SCAN+rVV10 single point with Bader charges (8 atoms, 432 k-points): 17 s on 16 vCPUs (Intel Xeon)."]}}